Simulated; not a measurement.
{"formula": "C8H10CdCl2N4", "space_group": "Pc", "property": "surface energy and band edges", "of": {"face": "(1 0 0)", "terminations": ["half a plane of H, with H at 0.73 Å beneath it as cut", "half a plane of H, with H at 0.88 Å beneath it as cut"]}, "method": {"name": "r²SCAN+rVV10 on a slab", "program": "dft"}, "notes": ["The cut leaves half of one plane on each side, and a face that ends in a whole plane can have very different values.", "The cut breaks no bond between nearest neighbours.", "The slab's two sides differ, so its energy and stress are their means, and any pair of numbers is in the order of the terminations.", "The slab is bare and stoichiometric. A learned potential (PET-OMat) chose its cut.", "The remaining notes are on the crystal's structure and ground state.", "The gap in r²SCAN+rVV10 is typically 20 to 30% too narrow, by our tests."], "caution": "Some of these results are doubtful; see the notes after them.", "values": {"mean_surface_energy_J_per_m2": null, "ionisation_energy_eV": null, "electron_affinity_eV": null}, "structure": {"cell": {"a": 8.239, "b": 5.765, "c": 12.802, "beta": 112.96}, "sites": [["Cd", "2a", -0.0042, 0.0035, -0.0039], ["C", "2a", 0.0728, 0.4614, 0.8681], ["C", "2a", 0.1992, 0.2331, 0.2818], ["C", "2a", 0.3087, 0.2602, 0.9583], ["C", "2a", 0.3587, 0.4459, 0.9116], ["C", "2a", 0.6065, 0.4206, 0.2337], ["C", "2a", 0.6656, 0.2342, 0.3043], ["C", "2a", 0.7518, 0.2495, 0.6778], ["C", "2a", 0.8937, 0.4478, 0.3264], ["N", "2a", 0.1307, 0.2703, 0.9305], ["N", "2a", 0.2091, 0.4295, 0.355], ["N", "2a", 0.7511, 0.4465, 0.7485], ["N", "2a", 0.8444, 0.252, 0.3614], ["H", "2a", 0.0672, 0.1601, 0.2513], ["H", "2a", 0.2259, 0.2931, 0.2093], ["H", "2a", 0.2946, 0.1013, 0.328], ["H", "2a", 0.3886, 0.1229, 0.0105], ["H", "2a", 0.4849, 0.4952, 0.9118], ["H", "2a", 0.4774, 0.4722, 0.175], ["H", "2a", 0.5932, 0.0895, 0.3181], ["H", "2a", 0.6275, 0.157, 0.6542], ["H", "2a", 0.7675, 0.3123, 0.6019], ["H", "2a", 0.8596, 0.1334, 0.7243], ["Cl", "2a", 0.239, 0.2146, 0.6327], ["Cl", "2a", 0.7688, 0.2193, 0.031]], "relaxed_in": "r²SCAN+rVV10", "starting_structure": "a measured one from the Crystallography Open Database", "slab": {"atoms": 150, "thickness_A": 22.8, "surface_cell": {"a": 5.76, "b": 12.8, "gamma": 90.0}}}, "ground_state": {"method": "r²SCAN+rVV10", "program": "dft", "energy_above_hull_meV_per_atom": 193, "magnetic_order": "none"}, "notes_on_the_results": {"notes": ["As cut, the slab has an electric field inside, from a polar cut or from charge that passes between its sides, and it wasn't relaxed. Another termination of this face needn't have one. Such a field tilts a slab's levels, and makes its energy depend on its thickness. So its figures are unreliable, and none is given as a value.", "The remaining notes are on the crystal's structure and ground state.", "The crystal's relaxation moved far from the starting structure.", "Its volume ends 6% smaller and its cell's c ends 16% shorter than in the measured structure from which it began. The calculation leaves out thermal and zero-point expansion."], "on_the_method": {"known_error": "None applies, since it gives no value."}}, "run_times": {"this_property": ["The learned potential PET-OMat, first guess at the structure, which DFT may not use (50 atoms): 18 s on 4 vCPUs (Intel Xeon).", "The learned potential PET-OMat, screening and relaxations of candidate slabs, 9 runs: from 11 s (at most 128 atoms) to 17 min (at most 200 atoms, 9 faces) on 16 vCPUs, summing to 60 min.", "r²SCAN+rVV10 single point, 21 runs: from 11 s (50 atoms, 30 k-points) to 8.7 min (200 atoms, 40 k-points, cell with vacuum) on 16 vCPUs, summing to 35 min.", "r²SCAN+rVV10 relaxation in a fixed cell, 2 runs (150 atoms, 4 k-points, cell with vacuum): 2.5 min (15 steps) and 3.6 min (21 steps) on 16 vCPUs (AMD EPYC).", "r²SCAN+rVV10 single point with band energies (50 atoms, 12 k-points, bands at 1 k-point): 8 s on 16 vCPUs (AMD EPYC).", "HSE06 single point with band energies (50 atoms, 12 k-points, bands at 2 k-points): 29 s on 16 vCPUs (AMD EPYC).", "Together these used 27 vCPU-hours.", "These runs were for 7 cuts of its faces together."]}}